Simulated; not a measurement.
{"material": "amorphous SiO₂/largely crystalline HfO₂ with an oxide layer of 75% Na and 25% Ta", "family": "dipole layers between amorphous silica and largely crystalline hafnia", "design": {"dopant": "Na", "codopant": "Ta", "share": 25}, "added_cations_1e14_per_cm2": {"Na": 5.44, "Ta": 1.81}, "method": "Learned potentials made this structure. NEP89 quenched the two films, and PET-MAD relaxed them, and then, with every mass set to 25 u, melted the middle of the stack at 5000 K, held it at 3200 K for 4.5 ps, cooled it to 1400 K in 9 ps and then to 100 K, and relaxed it. r²SCAN at 500 eV (PAW, Γ point, dipole correction) then relaxed it for up to 12 steps, towards 0.12 eV/Å. Atoms tagged 0 stayed where the potentials put them, and those tagged 2 moved as one body. The undoped stacks' and crystalline oxides' values were calculated beforehand in the DFT code, with the same PAW files. A threshold shift is the vacuum step of a blank, which is the same stack with a layer of HfO₂, less this stack's.", "check_against_measurements": "This method missed its check: for six elements, differences between mean shifts were 0.32 V off, where 0.25 was allowed and predicting no change gives 0.44. That supports a large change's direction, and not its size. The other quantities are unchecked. No measured shift was compared for Na.", "limits": "There is no silicon channel, gate metal or fixed charge, and the layer was put at the interface by hand. The potentials have no explicit long-range electrostatics. PET-MAD's energies favour large dipoles more than r²SCAN's do, so it probably exaggerates differences between layers. The slab's free faces can set its gap. The melt's height is fixed by an assumed volume for each oxide, which the added thickness mostly repeats.", "note": "This is one small glass. Its step scatters from glass to glass by 0.6 to 1.2 V, depending on the layer, so only the mean of many is a prediction. A state's shares are as the DFT code divides it among the atoms, and another division would give other shares.", "zero_of_the_shifts": "The blank only adds HfO₂ to HfO₂, which should shift nothing, yet its vacuum step lies 0.26 ± 0.05 V from that of the stack with no layer, for an unknown cause. So the zero of these shifts is unsure by about that much, and those from the blank were mostly more negative than the measured ones.", "threshold_shift_of_all_cells_V": {"mean": -1.334, "standard_error": 0.088, "cells": 127, "mean_from_the_stack_with_no_layer": -1.066}, "r2SCAN": {"vacuum_step_hafnia_less_silica_eV": 0.363, "slab_gap_eV": 3.722, "highest_filled_state_shares": {"Si": 0.0, "O": 0.94, "Hf": 0.04, "Ta": 0.01, "Na": 0.01}, "lowest_empty_state_shares": {"Si": 0.25, "O": 0.68, "Hf": 0.0, "Ta": 0.0, "Na": 0.07}, "threshold_shift_V": -2.384, "largest_force_left_eV_per_angstrom": 2.516, "dopants": {"Na": {"effective_coordination_number": 4.36, "oxygen_bond_angstrom": 2.397, "share_of_its_oxygens_on_Si": 0.46, "share_of_its_oxygens_on_Hf": 0.54}, "Ta": {"effective_coordination_number": 4.26, "oxygen_bond_angstrom": 1.914, "share_of_its_oxygens_on_Si": 0.1, "share_of_its_oxygens_on_Hf": 0.7}}, "Si_O_Si_bridges": 46, "oxygens_on_one_Si": 4, "O_O_bonds": 0}, "structure_from_the_learned_potentials": {"cell_angstrom": [10.5, 10.5, 28.0], "elements": "Si O O Si O O Si O O O O O O O O O O O Si Si O Si O O O O Si Si O O Si O O Si Si O Si O Si Si O O O O Si Si O O O O O O O Si Si O O O Si Si Si O O Si O O O Si O O O Si O Hf Hf O Hf O O O Hf O O Hf O O O O O O Hf Hf Hf O O O O Hf O Hf Hf O O Hf Hf O O Hf O Hf Hf O Hf O Hf O Hf O O O O O Hf O O Hf O O O Hf O O O O O O O O O O O Hf O Hf Ta Na O O O Na Na O O Ta Na Na O O Na O", "tags": "1101100101110010011011110110010001000101000001111001001000110110100010101112221221122122211212112222111212211222211211112211221211212112212211121111111111111111", "positions_angstrom": [[4.317, 9.848, 11.339], [3.517, 6.636, 9.658], [6.627, 9.704, 5.236], [9.563, 0.611, 10.862], [8.826, 6.202, 11.66], [6.718, 4.893, 7.43], [4.509, 2.993, 8.143], [5.876, 2.957, 9.016], [7.6, 8.615, 7.528], [0.338, 0.424, 11.847], [6.048, 6.28, 11.015], [7.162, 9.15, 10.484], [5.556, 5.339, 5.093], [1.045, 4.351, 5.754], [4.223, 9.985, 9.744], [8.348, 3.036, 8.094], [1.243, 9.675, 5.367], [7.727, 4.535, 10.012], [1.799, 4.458, 12.07], [0.204, 8.68, 6.144], [4.469, 8.228, 11.541], [7.063, 9.992, 11.907], [2.997, 10.46, 12.033], [0.171, 7.349, 10.09], [4.457, 6.346, 7.213], [8.206, 0.636, 11.73], [4.878, 7.217, 10.313], [7.862, 9.688, 6.313], [9.864, 2.401, 6.057], [1.03, 4.017, 10.575], [4.021, 10.445, 8.253], [7.293, 3.114, 5.645], [2.915, 6.08, 5.12], [0.844, 2.665, 9.713], [3.371, 5.82, 8.275], [4.822, 3.277, 6.564], [7.117, 3.914, 8.674], [0.815, 5.821, 12.404], [1.555, 5.878, 6.009], [7.625, 6.021, 10.617], [3.652, 4.265, 8.693], [3.831, 10.454, 5.132], [1.917, 5.953, 7.591], [3.85, 1.557, 8.342], [6.113, 4.17, 6.092], [1.731, 0.247, 11.072], [5.606, 7.864, 9.03], [3.285, 4.896, 11.913], [10.213, 8.233, 12.625], [1.891, 1.73, 5.986], [5.171, 9.845, 7.271], [1.961, 1.579, 10.158], [8.015, 0.734, 6.802], [0.844, 2.901, 6.49], [10.34, 6.969, 11.731], [9.223, 9.119, 5.635], [2.683, 10.059, 7.417], [0.941, 3.118, 8.104], [0.285, 8.849, 9.39], [7.154, 8.31, 9.062], [2.395, 0.167, 5.931], [0.534, 1.037, 14.529], [9.564, 9.852, 9.804], [8.362, 2.306, 6.623], [1.621, 9.49, 10.034], [4.749, 7.971, 5.214], [0.517, 7.113, 5.752], [4.431, 6.442, 5.598], [8.03, 6.981, 9.362], [0.293, 8.938, 7.751], [9.888, 1.968, 10.011], [5.069, 9.499, 5.672], [0.24, 0.496, 19.215], [6.543, 2.152, 18.857], [6.056, 9.205, 15.248], [3.688, 9.207, 21.088], [4.805, 7.459, 21.376], [6.17, 0.456, 22.849], [10.312, 5.945, 17.197], [3.686, 5.713, 21.088], [4.803, 0.458, 21.374], [7.537, 7.45, 18.774], [7.368, 5.818, 16.761], [7.469, 9.202, 22.477], [3.688, 2.21, 21.086], [10.207, 7.484, 19.251], [8.938, 5.705, 21.088], [6.214, 2.202, 20.89], [8.613, 0.452, 22.899], [5.574, 0.184, 11.888], [8.965, 7.597, 17.232], [2.22, 9.206, 22.481], [0.961, 5.717, 18.829], [3.364, 3.96, 22.9], [5.002, 0.367, 19.175], [4.963, 3.924, 19.213], [8.613, 3.95, 22.898], [4.803, 3.961, 21.374], [8.618, 7.454, 22.905], [7.465, 2.201, 22.475], [4.027, 0.537, 17.226], [7.073, 9.235, 13.341], [2.208, 4.4, 18.026], [2.218, 2.208, 22.476], [3.648, 7.592, 17.452], [0.922, 3.958, 22.85], [8.94, 9.202, 21.087], [0.961, 9.151, 18.705], [2.238, 7.332, 18.816], [10.057, 7.454, 21.38], [10.053, 3.953, 21.375], [0.969, 9.197, 20.897], [7.468, 5.703, 22.477], [6.679, 5.668, 13.866], [6.475, 9.246, 18.76], [3.369, 7.46, 22.907], [1.019, 2.316, 18.679], [4.762, 5.751, 17.402], [7.552, 0.445, 18.712], [5.094, 9.148, 17.224], [6.216, 9.2, 20.893], [6.176, 7.454, 22.85], [3.947, 3.678, 17.332], [0.177, 4.312, 15.065], [6.172, 3.957, 22.848], [2.217, 5.709, 22.48], [2.931, 1.913, 18.292], [0.964, 2.202, 20.892], [5.396, 2.149, 17.222], [0.607, 6.169, 15.346], [6.216, 5.704, 20.892], [2.618, 9.563, 17.56], [0.966, 5.702, 20.894], [10.403, 3.964, 19.292], [7.468, 3.914, 18.647], [3.364, 0.46, 22.899], [8.937, 2.201, 21.084], [2.353, 6.841, 16.033], [0.926, 7.453, 22.855], [0.922, 0.458, 22.85], [7.522, 8.966, 16.539], [6.367, 5.665, 18.758], [5.003, 7.499, 19.238], [10.054, 0.452, 21.375], [1.173, 2.587, 15.065], [4.46, 2.27, 14.093], [1.631, 3.285, 13.186], [5.08, 7.433, 15.228], [2.942, 2.357, 15.815], [9.12, 3.972, 17.029], [10.43, 5.391, 8.945], [0.328, 2.405, 16.864], [10.288, 9.038, 17.164], [5.952, 5.698, 15.502], [10.23, 9.521, 14.552], [8.207, 7.254, 13.542], [4.856, 0.236, 15.283], [9.534, 7.318, 15.24], [4.524, 6.228, 12.998], [4.867, 4.17, 15.454]]}, "structure_after_r2SCAN": {"cell_angstrom": [10.5, 10.5, 28.0], "elements": "Si O O Si O O Si O O O O O O O O O O O Si Si O Si O O O O Si Si O O Si O O Si Si O Si O Si Si O O O O Si Si O O O O O O O Si Si O O O Si Si Si O O Si O O O Si O O O Si O Hf Hf O Hf O O O Hf O O Hf O O O O O O Hf Hf Hf O O O O Hf O Hf Hf O O Hf Hf O O Hf O Hf Hf O Hf O Hf O Hf O O O O O Hf O O Hf O O O Hf O O O O O O O O O O O Hf O Hf Ta Na O O O Na Na O O Ta Na Na O O Na O", "tags": "1101100101110010011011110110010001000101000001111001001000110110100010101112221221122122211212112222111212211222211211112211221211212112212211121111111111111111", "positions_angstrom": [[4.252, 9.825, 11.291], [3.448, 6.768, 9.555], [6.627, 9.704, 5.236], [9.548, 1.0, 10.762], [8.929, 6.322, 11.636], [6.718, 4.893, 7.43], [4.509, 2.993, 8.143], [5.878, 2.959, 9.011], [7.6, 8.615, 7.528], [0.246, 0.482, 11.78], [6.169, 6.253, 10.99], [7.308, 9.24, 10.482], [5.556, 5.339, 5.093], [1.045, 4.351, 5.754], [4.108, 9.916, 9.702], [8.348, 3.036, 8.094], [1.243, 9.675, 5.367], [7.819, 4.586, 9.947], [2.209, 5.01, 11.745], [0.204, 8.68, 6.144], [4.447, 8.242, 11.586], [7.03, 10.347, 11.724], [2.923, 10.386, 12.043], [-0.01, 7.82, 10.188], [4.457, 6.346, 7.213], [8.066, 1.072, 11.379], [4.807, 7.05, 10.48], [7.862, 9.688, 6.313], [9.864, 2.401, 6.057], [1.4, 4.424, 10.33], [4.021, 10.445, 8.253], [7.293, 3.114, 5.645], [2.915, 6.08, 5.12], [1.018, 2.951, 9.76], [3.371, 5.82, 8.275], [4.822, 3.277, 6.564], [7.117, 3.914, 8.674], [1.191, 6.269, 11.996], [1.555, 5.878, 6.009], [7.702, 6.053, 10.61], [3.652, 4.265, 8.693], [3.831, 10.454, 5.132], [1.917, 5.953, 7.591], [3.85, 1.557, 8.342], [6.113, 4.17, 6.092], [1.713, 0.41, 11.101], [5.61, 7.83, 9.208], [3.688, 5.541, 11.619], [10.35, 8.214, 13.041], [1.891, 1.73, 5.986], [5.171, 9.845, 7.271], [2.053, 1.851, 10.384], [8.015, 0.734, 6.802], [0.844, 2.901, 6.49], [10.382, 7.201, 11.762], [9.223, 9.119, 5.635], [2.683, 10.059, 7.417], [0.941, 3.118, 8.104], [0.204, 9.192, 9.348], [7.128, 8.323, 9.103], [2.395, 0.167, 5.931], [-0.163, 2.197, 14.016], [9.563, 10.356, 9.555], [8.362, 2.306, 6.623], [1.574, 9.804, 9.901], [4.749, 7.971, 5.214], [0.517, 7.113, 5.752], [4.431, 6.442, 5.598], [8.089, 7.022, 9.342], [0.293, 8.938, 7.751], [10.032, 2.45, 10.198], [5.069, 9.499, 5.672], [-0.298, 1.57, 18.833], [6.013, 3.206, 18.517], [5.688, 10.151, 14.99], [3.13, 10.28, 20.733], [4.247, 8.531, 21.022], [5.612, 1.528, 22.494], [9.801, 6.944, 16.834], [3.128, 6.785, 20.733], [4.245, 1.53, 21.019], [6.964, 8.515, 18.514], [6.831, 6.872, 16.53], [6.911, 10.274, 22.122], [3.13, 3.282, 20.731], [9.656, 8.534, 18.887], [8.38, 6.777, 20.733], [5.656, 3.274, 20.535], [8.055, 1.524, 22.544], [5.476, 0.335, 11.598], [8.431, 8.636, 17.033], [1.662, 10.278, 22.126], [0.418, 6.764, 18.478], [2.806, 5.032, 22.545], [4.474, 1.427, 18.754], [4.394, 5.041, 18.848], [8.055, 5.023, 22.543], [4.245, 5.033, 21.019], [8.06, 8.526, 22.55], [6.907, 3.274, 22.12], [3.526, 1.616, 16.785], [7.121, 9.882, 13.249], [1.68, 5.527, 17.613], [1.659, 3.281, 22.121], [3.128, 8.652, 17.169], [0.363, 5.031, 22.495], [8.382, 10.274, 20.733], [0.458, 10.218, 18.348], [1.672, 8.403, 18.46], [9.499, 8.526, 21.025], [9.495, 5.026, 21.02], [0.41, 10.269, 20.542], [6.91, 6.775, 22.122], [6.578, 6.093, 13.789], [5.941, 10.36, 18.408], [2.811, 8.533, 22.552], [0.534, 3.356, 18.355], [4.265, 6.84, 17.028], [7.041, 1.537, 18.467], [4.56, 10.128, 16.776], [5.658, 10.272, 20.538], [5.618, 8.526, 22.496], [3.425, 4.764, 17.049], [-0.006, 5.445, 14.504], [5.613, 5.029, 22.494], [1.659, 6.781, 22.125], [2.438, 3.027, 17.972], [0.406, 3.274, 20.537], [4.874, 3.258, 16.859], [0.0, 7.382, 14.984], [5.657, 6.776, 20.537], [2.118, 10.671, 17.249], [0.408, 6.775, 20.54], [9.878, 5.003, 18.904], [6.92, 4.972, 18.366], [2.806, 1.532, 22.544], [8.379, 3.273, 20.73], [1.805, 8.057, 15.588], [0.368, 8.525, 22.5], [0.364, 1.53, 22.495], [7.03, 10.125, 16.422], [5.848, 6.73, 18.436], [4.42, 8.6, 18.866], [9.496, 1.525, 21.02], [0.722, 3.588, 14.721], [4.008, 3.437, 13.748], [1.952, 3.982, 12.955], [4.827, 8.367, 14.674], [2.45, 3.031, 15.489], [8.608, 4.996, 16.766], [10.335, 5.814, 9.026], [-0.118, 3.49, 16.476], [9.837, 10.04, 16.789], [5.523, 6.603, 15.149], [9.54, 10.614, 14.554], [7.811, 7.749, 13.169], [4.668, 1.272, 14.87], [8.779, 8.369, 15.067], [3.006, 7.43, 13.622], [4.117, 5.312, 15.081]]}, "run_times": ["melt and quench of 2 cells with the learned potential PET-MAD, 64 runs (160 atoms): 1,994 to 6,026 s each on 4 vCPUs (AMD EPYC, Intel Xeon).", "r²SCAN relaxation, 127 runs (160 atoms): 106 to 1,113 s each on 16 vCPUs (AMD EPYC, Intel Xeon).", "HSE06 single point, 4 runs (160 atoms): 590 to 739 s each on 16 vCPUs (AMD EPYC, Intel Xeon)."]}